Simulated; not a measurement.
{"material": "amorphous Hf₈₂Sc₁₈ oxide", "nominal_atomic_percent": {"Hf": 28.18, "O": 65.64, "Sc": 6.19}, "how_its_cells_were_made": "The learned potential PET-MAD-S 1.6 cooled 6 melts of about 99 atoms (starting temperature 4200 to 4500 K) at 93 to 300 K/ps, with its pressure corrected to DFT's, to 45% of their starting temperature, and then to 300 K in a few ps. VASP, in r²SCAN+rVV10 without spin, then relaxed each glass's atoms and volume at 0 K. Springs kept the hot anions from pairing. So fast a quench leaves more disorder than a real glass has, and the composition may really crystallise or unmix.", "cell": "Number 1 of 6. One cell's values scatter about the glass's.", "atoms_in_the_cell": {"Hf": 28, "O": 65, "Sc": 6}, "structure": {"method": "A learned potential's quench, last relaxed in r²SCAN+rVV10 by our DFT code.", "cubic_cell_side_angstrom": 10.82, "positions_angstrom": {"Hf": [[8.87, 2.68, 4.49], [9.05, 9.3, 1.36], [4.1, 7.92, 0.97], [9.51, 6.65, 3.89], [6.87, 9.1, 9.79], [9.29, 5.0, 6.85], [1.84, 10.07, 0.75], [3.8, 6.02, 6.11], [0.95, 5.21, 8.84], [7.32, 1.56, 8.04], [5.78, 1.07, 5.03], [3.48, 4.99, 2.47], [2.71, 8.36, 4.14], [1.56, 3.18, 5.64], [5.8, 7.26, 3.86], [10.34, 0.29, 7.07], [9.63, 7.12, 9.87], [2.58, 8.0, 8.43], [3.85, 3.6, 8.52], [8.25, 9.86, 4.91], [0.42, 8.18, 6.2], [4.05, 0.4, 9.5], [7.27, 6.1, 1.15], [3.1, 2.08, 3.01], [6.54, 4.16, 6.02], [5.98, 6.27, 8.65], [8.55, 2.18, 0.63], [2.66, 0.2, 6.57]], "O": [[2.77, 5.98, 8.68], [3.24, 6.37, 3.96], [5.47, 5.49, 4.88], [2.94, 4.2, 6.66], [10.69, 5.62, 2.65], [8.36, 3.1, 6.73], [6.94, 8.35, 5.14], [5.08, 4.87, 7.35], [6.62, 1.46, 1.12], [7.04, 0.09, 3.7], [4.82, 8.7, 2.78], [3.71, 9.75, 8.05], [9.14, 8.8, 3.38], [7.37, 2.57, 9.71], [0.39, 4.39, 6.97], [2.36, 8.67, 2.18], [8.66, 4.77, 4.82], [2.01, 3.59, 1.64], [1.0, 1.57, 6.79], [6.8, 2.79, 4.49], [10.51, 2.88, 0.35], [2.71, 3.87, 4.01], [5.2, 4.69, 9.83], [7.39, 5.59, 7.27], [2.55, 8.46, 10.37], [9.8, 6.75, 5.9], [1.74, 9.74, 5.17], [4.52, 7.32, 7.6], [4.45, 10.57, 5.74], [5.32, 7.74, 10.21], [2.23, 7.32, 6.32], [9.24, 0.38, 1.03], [4.45, 7.99, 5.26], [0.44, 6.12, 10.63], [8.86, 9.02, 9.98], [2.71, 1.58, 4.96], [3.53, 1.6, 7.88], [6.99, 0.01, 6.38], [4.66, 0.92, 3.28], [7.49, 4.21, 1.0], [9.39, 0.87, 5.29], [6.82, 8.24, 8.05], [9.15, 7.11, 1.09], [1.12, 9.79, 7.56], [7.01, 9.17, 1.08], [0.48, 7.38, 8.29], [9.11, 0.81, 8.43], [7.6, 6.59, 3.12], [6.12, 0.07, 9.12], [4.56, 3.37, 2.09], [2.77, 6.34, 1.19], [2.01, 0.49, 10.01], [7.59, 6.6, 10.0], [0.06, 3.19, 4.3], [9.65, 5.42, 8.78], [5.8, 2.41, 6.84], [1.88, 0.97, 1.82], [4.17, 2.28, 10.23], [5.3, 6.28, 1.89], [4.17, 10.18, 0.56], [9.6, 9.36, 6.36], [0.66, 7.63, 4.13], [0.18, 8.92, 0.81], [1.97, 3.56, 9.32], [9.04, 2.73, 2.54]], "Sc": [[5.51, 9.04, 6.68], [1.6, 2.35, 0.04], [5.73, 3.17, 0.4], [5.81, 10.69, 1.99], [0.88, 7.07, 1.51], [0.04, 3.69, 2.28]]}}, "density": {"method": "The volume that VASP's r²SCAN+rVV10 gave after the learned potential's quench.", "known_error": "It was 4% from the measured density (root mean square) in 45 oxide glasses and dense films.", "g_per_cm3": 8.27}, "thermal_conductivity": {"method": "Calculated by the harmonic theory of Allen and Feldman, in r²SCAN+rVV10 without spin, by our plane-wave PAW DFT code. That relaxed the cell's atoms again at its volume, to 0.003 eV/Å, and found its force constants by perturbation theory, at 500 eV and Γ. They were interpolated to 4×4×4 wavevectors, with the long-ranged forces of the Born charges. A mode's diffusivity sums its couplings to the others by the heat flux, and we gave that sum's delta function a Gaussian's standard deviation of 1.1 meV, which is four spacings of the lower half of the modes. The modes have Bose–Einstein statistics, and the structure is frozen at every temperature. Anharmonicity, the long free paths of sound waves, any electrons' heat and a film's interfaces are left out.", "known_error": "It usually reads low, and it failed its check on films. For about 55 bulk oxide glasses at room temperature, it gave a median 0.8 of the measured value, and 0.65 to 1.1 for eight in ten. About a quarter of those were measured as diffusivities, which we multiplied by our own heat capacities. For 19 oxide and nitride films the median was 0.8 too, but that range was 0.5 to 1.6, and it predicted the changes between one laboratory's films no better than assuming none. In–Zn and In–Ga–Zn oxides read 0.45 to 0.75, and no oxide of Hf or Zr could be checked. Other temperatures are nearly unchecked, and the cold values can be much lower still, as Si₃N₄'s was at 100 K.", "cautions": ["Some of these results are doubtful; see the notes after them."], "at_300_k_w_per_m_k": 0.803, "along_x_y_and_z_at_300_k_w_per_m_k": [0.806, 0.853, 0.749], "by_temperature_w_per_m_k": {"100 K": 0.383, "150 K": 0.535, "200 K": 0.653, "250 K": 0.74, "300 K": 0.803, "400 K": 0.881, "500 K": 0.925, "600 K": 0.952}, "notes_on_the_results": {"cautions": ["In this cell, the Bragg reflections are near or over our limit for a glass, so there may be some crystalline order."]}}, "dielectric_response": {"method": "Perturbation theory in r²SCAN+rVV10 by our DFT code, on a shifted 2×2×2 mesh, with the ions' part from the harmonic modes at Γ. One soft mode can dominate that part in a cell.", "known_error": "These weren't themselves checked against measurements. In 356 oxide cells both constants were a median 2% above those of a method in VASP, whose static constant erred by about 25% against measured oxides. That one was 1.6 to 1.8 times too high for five of nine films with much La or Zr, and only 0.4 to 0.6 of the four highest measured constants, those of Nb₂O₅, SrTa₂O₆, LaLuO₃ and a bismuth borate.", "electronic_dielectric_constant": 4.21, "static_dielectric_constant": 19.3, "mean_born_charges_e": {"Hf": 4.93, "O": -2.48, "Sc": 3.86}}, "notes_on_the_results": {"remarks": ["2 of the 6 melts showed Bragg peaks at first, and ended amorphous only when cooled again, faster."]}, "run_times": ["r²SCAN+rVV10 relaxation, perturbation theory with a field and Allen–Feldman sums in our DFT code (99 atoms): 986 s on 16 vCPUs (AMD EPYC)."]}